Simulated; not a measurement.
{"formula": "Y3Zn7Ga4", "space_group": "C2/m", "property": "Bader charges", "method": {"name": "r²SCAN, with Bader's analysis of the density", "program": "our DFT code", "known_error": "In our tests on over 100 crystals, our DFT code's and VASP's mean charges of an element differed by 0.01 e in the median, and by about 0.3 e at most, in perchlorates, where our DFT code's match a calculation with all the electrons."}, "notes": ["Sites are numbered by element in the order of the structure's list, and are given only where an element's atoms differ by 0.05 e or more.", "A Bader charge is not an oxidation state: in a salt it's usually smaller, and in an alloy it also counts how the atoms share the space.", "Our own script averages the atoms' charges, and gives any maximum of the density on a bond between two like atoms of a non-metal or metalloid to those atoms.", "Electrons between the atoms, as in an electride, count as an atom's unless the density has a maximum there."], "structure": {"cell": {"a": 15.62, "b": 4.21, "c": 9.422, "beta": 126.86}, "sites": [["Y", "2a", 0, 0, 0], ["Y", "4i", 0.3015, 0, 0.3013], ["Zn", "2c", 0, 0, 0.5], ["Zn", "4i", 0.1445, 0, 0.4225], ["Zn", "4i", 0.3434, 0, 0.9805], ["Zn", "4i", 0.4981, 0, 0.6914], ["Ga", "4i", 0.1402, 0, 0.86], ["Ga", "4i", 0.3451, 0, 0.7167]], "relaxed_in": "r²SCAN", "starting_structure": "a calculated one from the Alexandria database"}, "values": {"mean_charges_e": {"Y": 1.62, "Zn": -0.32, "Ga": -0.66}, "charges_of_unlike_sites_e": {"Zn1": -0.23, "Zn2": -0.36, "Zn3": -0.44, "Zn4": -0.21, "Ga1": -0.57, "Ga2": -0.74}, "mean_basin_volumes_Å3": {"Y": 15.9, "Zn": 17.1, "Ga": 20.1}}, "ground_state": {"method": "r²SCAN", "program": "our DFT code", "energy_above_hull_meV_per_atom": 18, "magnetic_order": "none"}, "run_times": {"this_property": ["Our DFT code, r²SCAN single point with Bader charges (14 atoms, 400 k-points): 24 s on 16 vCPUs (AMD EPYC)."]}}